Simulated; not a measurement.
{"formula": "LaMgInSn", "space_group": "Pmmm", "property": "plasma frequency and Fermi velocity", "method": {"name": "r²SCAN", "program": "The DFT code and BoltzTraP2 26.3.1", "known_error": "In our tests on 28 metals, its plasma frequencies missed the measured ones by 13% in the median and were mostly too high, most of all in the magnets Fe and FeSn, at 1.7 and 2.6 times the measured."}, "notes": ["BoltzTraP2 interpolated the bands from 2100 irreducible k-points. The sums over the Fermi surface are at 300 K, without spin–orbit coupling. The plasma frequency is Drude's, unscreened. All electrons are taken to have one mean free path λ, which isn't calculated. Correlations that make electrons heavier are left out."], "values": {"plasma_frequency_eV": 5.2, "rms_fermi_velocity_1e5_m_per_s": 7.81, "resistivity_times_mean_free_path_1e-16_ohm_m2": 15.1, "lowest_plasma_frequency_eV": 4.96, "highest_plasma_frequency_eV": 5.53, "resistivity_times_mean_free_path_along_best_axis_1e-16_ohm_m2": 13.3, "resistivity_times_mean_free_path_along_worst_axis_1e-16_ohm_m2": 16.9}, "structure": {"cell": {"a": 4.609, "b": 4.758, "c": 4.899}, "sites": [["La", "1a", 0, 0, 0], ["Mg", "1g", 0, 0.5, 0.5], ["In", "1d", 0.5, 0, 0.5], ["Sn", "1f", 0.5, 0.5, 0]], "relaxed_in": "r²SCAN", "starting_structure": "a calculated one from the Alexandria database"}, "ground_state": {"method": "r²SCAN", "program": "dft", "energy_above_hull_meV_per_atom": 81, "magnetic_order": "none"}, "notes_on_the_results": {"notes": ["The plasma frequency is 5.53 eV along a, 5.09 along c and 4.96 along b, with a root mean square of 5.20. On their own k-mesh, these sums have 0.46 states per eV and atom at the Fermi level.", "The resistivity times λ is 13.3 × 10⁻¹⁶ Ω m² along a, 15.5 along c and 16.9 along b, with a harmonic mean of 15.1."]}, "run_times": {"this_property": ["r²SCAN single point with band energies, 5 runs (4 atoms, 384 k-points): from 10 s (bands at 324 k-points) to 19 s (bands at 320 k-points) on 4 vCPUs, summing to 77 s.", "r²SCAN single point with band energies, 2 runs (4 atoms, 384 k-points): 8 s (bands at 791 k-points) and 17 s (bands at 2,100 k-points) on 16 vCPUs (AMD EPYC).", "BoltzTraP2, band interpolation and Boltzmann transport, 4 runs (4 atoms, 3 bands): from 7 s (324 irreducible k-points) to 23 s (2,100 irreducible k-points) on 4 vCPUs (AMD EPYC), summing to 46 s.", "Together these used 15 vCPU-minutes."]}}